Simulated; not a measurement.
{"formula": "GdMgAu", "space_group": "P-62m", "property": "orbital make-up of the electronic states", "method": {"name": "r²SCAN, with Löwdin's projections of the states", "program": "our DFT code", "known_error": "In our tests on 61 crystals, our DFT code and VASP agreed within 0.05 eV on a centre and 1 point on a share nine times in ten, but another choice of orbitals often changes a share by 10 to 60% of itself, and typically moves a centre by 0.1 eV, or by 0.3 for an early metal's d and 0.7 for a metal's p."}, "notes": ["Our DFT code projects the states on free atoms' orbitals, made orthogonal by Löwdin's method, and our own script averages over energy, so counts and shares are approximate.", "A shell's centre is the mean energy of the middle 80% of its filled states, over all its element's atoms, and its marks are the means around their 10% and 90% points. Its count includes its share of the bonds, so a formally empty shell has one too.", "r²SCAN puts Gd's filled 4f states about 3 eV too high, and its empty ones too low.", "Energies are from the Fermi level, and states are counted down to −12 eV, or −17 for Gd 5d. A shell may have gaps between its marks, so its centre is a mean and needn't be a level. Weight in a distant band can pull a mark far out, and the centre too.", "Densities of states are of both spins, and are converged to about 5%, except beside narrow peaks and in dips. Those at the Fermi level are averaged over about 0.1 eV, so beside a steep edge they take in its tail.", "The rest of the states lies in shells that aren't named, such as most elements' outer s, or in no orbital, as between the atoms. Most metals' empty p shells aren't projected on, so their neighbours' counts and shares take in part of that weight.", "The d shell of Gd is wide enough to take in part of the neighbours' states, so its weight in the filled states and at the Fermi level can be too high.", "These states are calculated without spin–orbit coupling, which would split Au 5d and Gd 4f.", "The remaining notes are on the crystal's structure and ground state.", "r²SCAN can choose the wrong magnetic order in a metal."], "caution": "The crystal's structure or ground state is in some doubt; see the notes after the results.", "structure": {"cell": {"a": 7.561, "c": 4.193}, "sites": [["Gd", "3f", 0.413, 0, 0], ["Mg", "3g", 0.7575, 0, 0.5], ["Au", "1a", 0, 0, 0], ["Au", "2d", "1/3", "2/3", 0.5]], "relaxed_in": "r²SCAN", "starting_structure": "a measured one from the Crystallography Open Database"}, "values": {"filled_shells": {"Gd 5d": {"electrons_per_atom": 2.4, "centre_eV": -2.1, "lower_mark_eV": -5.4, "upper_mark_eV": -0.2}, "Gd 4f": {"electrons_per_atom": 7.0, "centre_eV": -5.75, "lower_mark_eV": -5.8, "upper_mark_eV": -5.5}, "Au 5d": {"electrons_per_atom": 9.6, "centre_eV": -5.14, "lower_mark_eV": -5.6, "upper_mark_eV": -4.8}}, "states_at_the_fermi_level_per_eV_per_atom": 0.69, "mean_states_per_eV_per_atom_in_ranges_from_the_fermi_level": {"−1.5 to 0 eV": 0.51, "−0.3 to 0 eV": 0.67, "0 to 0.3 eV": 0.81, "0 to 1.5 eV": 1.8}, "shares_at_the_fermi_level_percent": {"Gd 5d": 55, "Gd 4f": 3, "Au 5d": 3, "the rest": 39}, "states_at_the_fermi_level_per_eV_per_atom_of_its_element": {"Gd 5d": 1.13, "Gd 4f": 0.061, "Au 5d": 0.06}}, "ground_state": {"method": "r²SCAN", "program": "our DFT code", "energy_above_hull_meV_per_atom": 0, "magnetic_order": "antiferromagnetic", "kind_of_order_is_decided_in_this_method": false}, "notes_on_the_results": {"notes": ["Within 1.5 eV of the Fermi level the density of states, per eV and atom and averaged over about 0.1 eV, is highest (8.75) at +1.45 eV. Within 1.5 eV of the Fermi level it is lowest (0.25) at −1.45 eV.", "The remaining notes are on the crystal's structure and ground state.", "The magnetic order is undecided, since the lowest states are too close to rank with confidence.", "A non-collinear magnetic order, of which none was calculated, is likely to be lower.", "In its magnetic order, a distortion strains the crystal by up to 0.3% and shifts atoms by up to 0.02 Å, which is averaged out in the structure that is given."]}, "run_times": {"this_property": ["Our DFT code, r²SCAN single point with density of states (18 atoms, 6×6×6 k-mesh, 10×10×10 k-mesh for the density of states, spin-polarised): 10 min on 16 vCPUs (AMD EPYC)."]}}